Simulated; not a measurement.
{"formula": "Am3NbO6", "space_group": "P2_1/c", "property": "magnetic ground state among collinear orders", "method": {"name": "r²SCAN", "program": "dft", "known_error": "On compounds of Ce, Yb and the actinides in our tests, it told rightly whether a magnet has a net moment or is an antiferromagnet in 29 of 41, and gave moments to 30 of 43 that have no magnetic order."}, "notes": ["The moments are spins alone, and a site's is that within a sphere whose radius is about 0.4 of its atom's shortest bond.", "A label such as Am1 counts that element's sites, in the structure's order.", "The values with spin–orbit coupling rest on a further run, with no atom moved and the spins started along c. All the others leave it out.", "Nearly all the compounds of Am from which the hull is built are copies of like elements' compounds, so a missing competing phase is likelier than usual.", "A partly filled 5f shell has several states in r²SCAN, and a calculation can end in one that is up to 0.1 eV per atom above the lowest, with another gap and another ranking of the magnetic orders. In our tests against measurement, r²SCAN bound trivalent americium too weakly, by about 0.8 eV for each Am atom, and tetravalent by 0.4. So it can make americium divalent where it really isn't.", "The moments on americium are the spins alone, without the orbital moment. In trivalent americium, the usual kind, the orbital moment cancels the spin, so americium may really have no moment.", "r²SCAN puts the filled 5f levels of americium too high and the empty ones too low, so the real gap may be much wider than r²SCAN's, as it was by 1.5 to 2 eV in our tests of three dioxides.", "The ground state's band edges weren't searched for again with spin–orbit coupling, so its gap with that may be too wide. The ground state's two gaps alone don't show whether spin–orbit coupling has inverted the bands.", "With spin–orbit coupling a gap in r²SCAN is usually too narrow, unless the bands are inverted, so it needn't be nearer the real one than the gap without."], "caution": "Some of these results are doubtful; see the notes after them.", "structure": {"cell": {"a": 5.812, "b": 5.98, "c": 10.072, "beta": 124.21}, "sites": [["Am", "2a", 0, 0, 0], ["Am", "4e", 0.2713, 0.0578, 0.7497], ["Nb", "2d", 0.5, 0, 0.5], ["O", "4e", 0.1549, 0.0405, 0.2751], ["O", "4e", 0.2877, 0.6853, 0.0634], ["O", "4e", 0.3946, 0.2215, 0.0682]], "relaxed_in": "r²SCAN", "starting_structure": "a guess, made by putting other elements into another crystal's structure, with its cell estimated from like compounds, by learned potentials and a fit to DFT's volumes"}, "values": {"magnetic_order": "antiferromagnetic", "kind_of_order_is_decided_in_this_method": true, "net_moment_μB_per_formula_unit": 0.0, "site_moments_μB": {"Am1": [5.64, -5.64], "Am2": [5.92, -5.92], "O1": [0.05, -0.05]}, "with_spin_orbit": {"sizes_of_spin_moments_μB": {"Am": {"from": 5.45, "to": 5.72}}}, "without_it_on_the_same_k_points": {"sizes_of_spin_moments_μB": {"Am": {"from": 5.64, "to": 5.92}}}, "list_of_orders": [{"order": "the ground state's order (spins opposed in none of the Am1–Am2 pairs at 3.37 Å, all at 3.51 Å, none at 3.68 Å, none at 3.93 Å, none of the Am2–Am2 pairs at 5.56 Å and all at 5.60 Å)", "energy_meV_per_magnetic_atom": -0.5}, {"order": "parallel spins", "energy_meV_per_magnetic_atom": 0}, {"order": "spins opposed in none of the Am1–Am2 pairs at 3.37 Å, none at 3.51 Å, all at 3.68 Å, none at 3.93 Å, all of the Am2–Am2 pairs at 5.56 Å and none at 5.60 Å", "energy_meV_per_magnetic_atom": 4.0}, {"order": "spins opposed in none of the Am1–Am2 pairs at 3.37 Å, all at 3.51 Å, all at 3.68 Å, none at 3.93 Å, all of the Am2–Am2 pairs at 5.56 Å and all at 5.60 Å", "energy_meV_per_magnetic_atom": 7.7}]}, "ground_state": {"method": "r²SCAN", "program": "dft", "energy_above_hull_meV_per_atom": 11}, "notes_on_the_results": {"notes": ["By their coarse meshes of k-points, the list's energies can be several meV off.", "Spins are parallel out to 3.37 Å, and opposed in all of the Am1–Am2 pairs at 3.52 Å and in none at 3.66 Å. The spins form (100) layers 1.3 to 2.2 Å apart, three up and three down. The pairs that O bridges at over 140° are Am–O–Am at 5.54 Å (153°), all parallel; and Am–O–Am at 5.61 Å (155°), all opposed.", "This is the lowest state found from 20 collinear starts. The list's distances and energies, per Am, are from rougher runs with fewer k-points, on the structure relaxed from parallel spins. With the two compared states relaxed and with the full k-points, this state lies 1.3 meV per Am below parallel spins. The list leaves out further states, from +5.0 up."]}}